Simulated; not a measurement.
{"formula": "NbRuSi", "space_group": "Pnma", "property": "optical response and colour of a metal", "method": {"name": "r²SCAN", "program": "dft", "known_error": "In our tests on 21 metals, its reflectance near 633 nm missed the measured one by 4 percentage points in the median, but by 19 to 28 in copper, TiN and AuAl₂, and in an earlier test by 38 in VN."}, "notes": ["The spectrum is that of independent particles, without local fields or spin–orbit coupling. The free electrons' damping isn't calculated, but taken as 0.1 eV. The transitions between bands are smeared by 0.1 eV, and their lifetimes, which would smooth peaks and dips, are left out.", "A reflectance is a flat surface's at normal incidence, and the colour is that of its mirror reflection in daylight. They and ε are means over polarisations. The film is free-standing and has that mean ε, and the sunlight is AM1.5G. The sphere is far smaller than the wavelength, and a value for a range is a mean over photon energy.", "The lowest plasmon is taken as the first energy at which ε₁ rises through zero with an ε₂ under 2, or under 5 if that zero is sharp. The strongest peak of energy loss can lie far higher. Over 8 eV ε₁ often grazes zero, so the plasmon can be many eV wide, and another zero could have counted. Its energy hasn't been tested against measurement."], "values": {"unscreened_plasma_energy_of_free_electrons_eV": 3.19, "least_unscreened_plasma_energy_over_polarisations_eV": 2.48, "polarisation_of_plasmon_and_onset": "along c", "lowest_plasmon_eV": 22.11, "interband_onset_eV": null, "reflectance_percent": {"450 nm": 51, "550 nm": 55, "633 nm": 56, "650 nm": 57}, "permittivity_at_633_nm": {"ε1": 4.9, "ε2": 27}, "interband_ε2": {"0.5 eV": 37, "0.75 eV": 32, "1 eV": 38, "1.25 eV": 37, "1.5 eV": 30, "2 eV": 26, "3 eV": 20, "5 eV": 9.9}, "colour_CIELAB": {"L*": 79, "a*": -1, "b*": 3, "C*": 3}, "sunlight_absorbed_by_an_opaque_piece_percent": 43, "daylight_through_a_10_nm_film_percent": 17, "width_of_hyperbolic_range_eV": 0.0, "absorption_of_a_small_sphere_in_water_um2_per_um3": {"400 to 700 nm": 11, "700 to 1350 nm": 3.8}, "mean_interband_ε2_from_800_to_2500_nm": 34}, "structure": {"cell": {"a": 6.345, "b": 3.843, "c": 7.255}, "sites": [["Nb", "4c", 0.0194, 0.25, 0.183], ["Ru", "4c", 0.1509, 0.25, 0.5635], ["Si", "4c", 0.2751, 0.25, 0.8791]], "relaxed_in": "r²SCAN", "starting_structure": "a calculated one from the Open Quantum Materials Database"}, "ground_state": {"method": "r²SCAN", "program": "dft", "energy_above_hull_meV_per_atom": 0, "magnetic_order": "none"}, "notes_on_the_results": {"notes": ["The free electrons' plasma energy is 3.19 eV (2.5 along a, 3.1 along b and 3.8 along c). The plasmon is given for light polarised along c, where the crystal conducts best. That polarisation's ε₁ first rises through zero at 0.78 eV, but with an ε₂ of 28 that is too damped to count as a plasmon. The lowest zero that is sharp, or has little loss, is the plasmon at 22.11 eV.", "For light polarised along c, the ε₂ of the transitions between bands is already over 1 at 0.3 eV, the lowest energy that is looked at, so no onset is given. A clear window, in which it stays under 1 just above the plasmon, is looked for only where the plasmon lies under 5 eV.", "At 633 nm, depending on the polarisation, it reflects 57% along a, 57% along b and 54% along c, a contrast of 4 points by the unrounded values.", "The absorption of a small sphere of it in water has no strong, clear peak between 0.5 and 5 eV, but rises to 50 μm² per μm³ by 5 eV. The sphere's plasmon needs ε₁ near −3.5 and a small ε₂.", "From 4.40 eV to 5.64 eV, ε₁ is negative for one polarisation and positive for another, and that is the widest of several such stretches. But to count as hyperbolic it has to be larger in size than ε₂ in both, and no such range is 0.05 eV wide. Within that stretch it comes nearest at 5.06 eV, where ε is −2.2 + 10i along a, 2.3 + 11i along b and −0.98 + 7.9i along c."]}, "run_times": {"this_property": ["r²SCAN single point with independent-particle optics (12 atoms, 320 k-points, 160-point k-mesh for the optics, 163 bands, k·p interpolation between the k-points): 1.9 min on 4 vCPUs (AMD EPYC)."]}}